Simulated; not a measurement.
{"formula": "Sr2LaF7", "space_group": "P3m1", "property": "electric field gradients and quadrupole couplings", "method": {"name": "r²SCAN", "program": "dft", "known_error": "In our tests on 74 crystals, 83 quadrupole couplings of various elements lay typically 10% from the measured ones, and within 25% four times in five, though small ones can be far off."}, "notes": ["The gradients are for atoms at rest. Vzz is the tensor's principal value of largest size. A coupling is the size of eQVzz/h, for the isotope's tabulated quadrupole moment Q (Stone, IAEA, INDC(NDS)-0833, 2021). A site's number counts its element's sites in the structure's order.", "The remaining notes are on the crystal's structure and ground state.", "The gap of a halide in r²SCAN is typically 25 to 35% too narrow, by our tests."], "structure": {"cell": {"a": 4.104, "c": 10.17}, "sites": [["Sr", "1a", 0, 0, 0], ["Sr", "1b", "1/3", "2/3", 0.3318], ["La", "1c", "2/3", "1/3", 0.6493], ["F", "1a", 0, 0, 0.2393], ["F", "1a", 0, 0, 0.5213], ["F", "1a", 0, 0, 0.7627], ["F", "1b", "1/3", "2/3", 0.0791], ["F", "1b", "1/3", "2/3", 0.6272], ["F", "1c", "2/3", "1/3", 0.4062], ["F", "1c", "2/3", "1/3", 0.901]], "relaxed_in": "r²SCAN", "starting_structure": "a calculated one from the Alexandria database"}, "values": {"sites": {"Sr1": {"Vzz_1e21_V_per_m2": -5.16, "asymmetry": 0.0, "isotope": "87Sr", "quadrupole_coupling_size_MHz": 38.0, "highest_NQR_line_MHz": 6.34}, "Sr2": {"Vzz_1e21_V_per_m2": 6.51, "asymmetry": 0.0, "isotope": "87Sr", "quadrupole_coupling_size_MHz": 48.0, "highest_NQR_line_MHz": 8.0}, "La": {"Vzz_1e21_V_per_m2": 6.04, "asymmetry": 0.0, "Vzz_axis": "along c (towards a neighbouring F)", "isotope": "139La", "quadrupole_coupling_size_MHz": 30.1, "highest_NQR_line_MHz": 6.44}, "F1": {"Vzz_1e21_V_per_m2": -1.33, "asymmetry": 0.0}, "F2": {"Vzz_1e21_V_per_m2": -2.48, "asymmetry": 0.0}, "F3": {"Vzz_1e21_V_per_m2": -2.66, "asymmetry": 0.0}, "F4": {"Vzz_1e21_V_per_m2": 0.057, "asymmetry": 0.0}, "F5": {"Vzz_1e21_V_per_m2": -0.25, "asymmetry": 0.0}, "F6": {"Vzz_1e21_V_per_m2": 2.39, "asymmetry": 0.0}, "F7": {"Vzz_1e21_V_per_m2": 1.52, "asymmetry": 0.0}}}, "ground_state": {"method": "r²SCAN", "program": "dft", "energy_above_hull_meV_per_atom": 46, "magnetic_order": "none"}, "run_times": {"this_property": ["r²SCAN single point with electric field gradients (10 atoms, 243 k-points): 11 s on 4 vCPUs (AMD EPYC)."]}}